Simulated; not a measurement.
{"formula": "SrLaAgTeS2", "space_group": "Cmcm", "property": "electric field gradients and quadrupole couplings", "method": {"name": "r²SCAN+rVV10", "program": "dft", "known_error": "In our tests on 74 crystals, 83 quadrupole couplings of various elements lay typically 10% from the measured ones, and within 25% four times in five, though small ones can be far off."}, "notes": ["The gradients are for atoms at rest. Vzz is the tensor's principal value of largest size. A coupling is the size of eQVzz/h, for the isotope's tabulated quadrupole moment Q (Stone, IAEA, INDC(NDS)-0833, 2021).", "Spin–orbit coupling is left out, which can move the gradients at and beside Te. In our tests it moved some heavy elements' by next to nothing, and Bi's in Bi₂Se₃ by over half.", "The remaining notes are on the crystal's structure and ground state.", "r²SCAN+rVV10 puts Cu's and Ag's filled d levels too high, so such a compound's gap is typically 0.6 to 1.1 eV too narrow, and can close."], "values": {"sites": {"Ag": {"Vzz_1e21_V_per_m2": 3.93, "asymmetry": 0.08}, "Sr": {"Vzz_1e21_V_per_m2": -3.6, "asymmetry": 0.12, "isotope": "87Sr", "quadrupole_coupling_size_MHz": 26.5, "highest_NQR_line_MHz": 4.42}, "La": {"Vzz_1e21_V_per_m2": 8.2, "asymmetry": 0.61, "Vzz_axis": "at 85° to its shortest bond (to S)", "isotope": "139La", "quadrupole_coupling_size_MHz": 40.8, "highest_NQR_line_MHz": 8.41}, "Te": {"Vzz_1e21_V_per_m2": -12.9, "asymmetry": 0.5}, "S": {"Vzz_1e21_V_per_m2": 5.35, "asymmetry": 0.2, "isotope": "33S", "quadrupole_coupling_size_MHz": 8.97, "highest_NQR_line_MHz": 4.51}}}, "structure": {"cell": {"a": 4.2, "b": 14.276, "c": 11.504}, "sites": [["Ag", "4c", 0, 0.4872, 0.25], ["Sr", "4c", 0, 0.7898, 0.25], ["La", "4a", 0, 0, 0], ["Te", "4c", 0, 0.1123, 0.25], ["S", "8f", 0, 0.3748, 0.0802]], "relaxed_in": "r²SCAN+rVV10", "starting_structure": "a calculated one from the Open Quantum Materials Database"}, "ground_state": {"method": "r²SCAN+rVV10", "program": "dft", "energy_above_hull_meV_per_atom": 128, "magnetic_order": "none"}, "run_times": {"this_property": ["r²SCAN+rVV10 single point with electric field gradients (12 atoms, 108 k-points): 28 s on 4 vCPUs (AMD EPYC)."]}}